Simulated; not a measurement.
{"formula": "SrAlVO5", "space_group": "C2/c", "property": "spin–orbit splittings at the band edges", "method": {"name": "r²SCAN with spin–orbit coupling", "program": "dft", "known_error": "In our tests on 11 semiconductors with no atom heavier than tellurium, r²SCAN's split-off energies were typically 5% under the measured ones (in Carrier and Wei, arXiv:cond-mat/0403409), while its gaps are usually too narrow, and its spin splittings have had only one test against measurement (Sakano et al., arXiv:1205.3005)."}, "notes": ["The bands, and so the gap, were made self-consistent with spin–orbit coupling, with no atom moved.", "The crystal has an inversion, which with time reversal keeps every level twofold, so no band's spins are split.", "Coordinates of k are in the reciprocal axes of the conventional cell.", "The remaining notes are on the crystal's structure and ground state.", "In our tests on thirteen oxides of pentavalent V, the gap in r²SCAN was from 13% narrower than the measured one to 30% wider, and more often wider."], "structure": {"cell": {"a": 6.778, "b": 9.062, "c": 6.844, "beta": 111.2}, "sites": [["Sr", "4e", 0, 0.325, 0.25], ["Al", "4a", 0, 0, 0], ["V", "4e", 0, 0.6863, 0.25], ["O", "4e", 0, 0.0568, 0.25], ["O", "8f", 0.1007, 0.2011, 0.6068], ["O", "8f", 0.1877, 0.4262, 0.9165]], "relaxed_in": "r²SCAN", "starting_structure": "a calculated one from the Alexandria database"}, "values": {"r²SCAN_gap_without_the_coupling_eV": 2.65, "r²SCAN_gap_with_the_coupling_eV": 2.65, "valence_top_at": "near k = (0.08, 0, 0.33)", "conduction_bottom_at": "zone-boundary point k = (0, 1, 0)", "valence_spin_splitting_meV": 0, "valence_spin_splitting_coefficient_α_eV_Å": 0, "conduction_spin_splitting_meV": 0, "conduction_spin_splitting_coefficient_α_eV_Å": 0}, "ground_state": {"method": "r²SCAN", "program": "dft", "energy_above_hull_meV_per_atom": 72, "magnetic_order": "none"}, "notes_on_the_results": {"notes": ["Without the coupling, neither edge is a threefold level that lies clear of the other bands, so no split-off energy is given."]}, "run_times": {"this_property": ["r²SCAN+SOC single point with band energies (16 atoms, 48 k-points, with a search for the band edges over many further k-points): 13 s on 16 vCPUs (AMD EPYC)."]}}